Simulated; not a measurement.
{"formula": "CoRuIr2O8", "space_group": "Cmmm", "property": "Mössbauer parameters", "of": {"nucleus": "193Ir"}, "method": {"name": "r²SCAN", "program": "dft", "known_error": "These runs use the DFT code's usual PAW data, as the ground state did."}, "notes": ["The hyperfine field rests on the calculated magnetic order, leaves out its orbital and dipolar parts, which can be as large, and isn't given as a value. It has hardly been tested at this nucleus, and may be several times off.", "Spin–orbit coupling is left out, which can move the gradients at and beside Ir. In our tests it moved some heavy elements' by next to nothing, and Bi's in Bi₂Se₃ by over half.", "The gradients are those of the magnetic state, whose order, uneven filling of the orbitals or slight distortion can give a site a gradient or an asymmetry that the structure's symmetry forbids.", "The gradient at Ir depends on how its open d shell is filled, which spin–orbit coupling, left out here, can change. In our tests on four salts of Fe with nearly degenerate d orbitals, the splittings were mostly 1.6 to 3 times too large.", "Where the asymmetry is near 1, the signs and Vzz's axis say little.", "A range runs over a site's atoms, which the magnetic state makes differ.", "The remaining notes are on the crystal's structure and ground state.", "The magnetic orders were compared without spin–orbit coupling, which is strong on Ru and Ir, and can change which is lowest.", "r²SCAN+U can choose the wrong magnetic order, or give one to a crystal that really has none."], "caution": "The crystal's structure or ground state is in some doubt; see the notes after the results.", "values": {"sites": {"Ir": {"isomer_shift_mm_per_s": {"from": -0.33, "to": -0.19}, "quadrupole_splitting_mm_per_s": {"from": -2.95, "to": -2.67}, "Vzz_1e21_V_per_m2": {"from": -17.4, "to": -16.7}, "asymmetry": {"from": 0.47, "to": 0.81}, "Vzz_axis": "along c", "contact_hyperfine_field_T": null}}}, "structure": {"cell": {"a": 6.325, "b": 6.389, "c": 6.233}, "sites": [["Co", "2a", 0, 0, 0], ["Ru", "2d", 0, 0, 0.5], ["Ir", "4l", 0, 0.5, 0.2485], ["O", "4i", 0, 0.3088, 0], ["O", "4j", 0, 0.3076, 0.5], ["O", "8o", 0.1984, 0, 0.2603]], "relaxed_in": "r²SCAN+U (U = 2.3 eV on Co)", "starting_structure": "a calculated one from the Alexandria database"}, "ground_state": {"method": "r²SCAN+U", "program": "dft", "energy_above_hull_meV_per_atom": 0, "magnetic_order": "antiferromagnetic"}, "notes_on_the_results": {"notes": ["The parameters are for atoms at rest. Velocities are for the γ ray of 73 keV. They are calculated without the U, on the structure and in the magnetic order that r²SCAN+U gave. The splitting has the sign of eQVzz, for the ground level's tabulated quadrupole moment Q of +751 mb (Stone, IAEA, INDC(NDS)-0833, 2021).", "At Ir the calculation gives a contact hyperfine field of size 3.3 to 36.0 T.", "By Löwdin's projections in the DFT code, Ir's d orbitals hold 6.89 electrons, and dxy + dx²−y² − (dxz + dyz)/2 − dz² is −0.09, with z along the axis of Vzz. These counts move charge from anions to cations, so they compare only between sites with like neighbours, and to about 0.03 electron. A positive imbalance makes Vzz more positive, but uneven p orbitals, which aren't counted, often outweigh it.", "The isomer shift is against Ir metal, from the density at the nucleus by a straight line that is fitted to the measured shifts of 7 sites. So few sites make the known error itself unsure, and five of them are complex ions, which we calculated in salts of our own choice.", "The remaining notes are on the crystal's structure and ground state.", "The electrons with a U may settle in several states, and this is the lowest that a search found in this cell.", "The crystal comes out as a metal with its U, which suits insulators: a U favours moments, and an order of charges or orbitals that would open a gap can be missed.", "We don't give the band gap with spin–orbit coupling, which is in doubt."]}, "run_times": {"this_property": ["r²SCAN single point with electric field gradients (24 atoms, 768 k-points, spin-polarised): 3.0 min on 16 vCPUs (Intel Xeon).", "r²SCAN single point with electric field gradients on a coarser k-mesh as a check (24 atoms, 384 k-points, spin-polarised): 44 s on 16 vCPUs (Intel Xeon).", "r²SCAN single point (24 atoms, 36 k-points, spin-polarised): 1.9 min on 4 vCPUs (AMD EPYC).", "r²SCAN single point, 2 runs (24 atoms, 384 k-points, spin-polarised): 2.5 min each on 16 vCPUs (AMD EPYC).", "Together these used 2.5 vCPU-hours."]}}